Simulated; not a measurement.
{"formula": "CsI", "space_group": "Pm-3m", "property": "the optical frequencies, with the atoms that move in each", "method": {"name": "lattice dynamics at Γ, starting from the crystal as relaxed in r²SCAN+rVV10", "program": "our DFT code", "run_in": "r²SCAN+rVV10", "as_run": ["Our DFT code calculated the vibrations at Γ from displacements in r²SCAN+rVV10, for the relaxed crystal."], "in_general": "The harmonic frequencies at the zone centre of the primitive cell are calculated in the ground state's own method and magnetic order, for a metal or an insulator. They leave out the longitudinal shift, anharmonicity and the rest of the zone, so they can't show that a crystal is stable. Against 15 or more crystals' measurements, r²SCAN's and HSE06's highest frequency was typically 2 or 3% off, more if soft. Our DFT code gives the force constants, or VASP the forces on displaced atoms, from which our own scripts take them. The scripts impose the crystal's symmetry and the acoustic sum rule, and find the modes."}, "notes": ["Our DFT code calculated the vibrations at Γ from displacements in r²SCAN+rVV10, for the relaxed crystal."], "values": {"lowest_optical_vibration_at_Γ_in_cm⁻¹": 65, "highest_vibration_at_Γ_without_the_longitudinal_shift_in_cm⁻¹": 65}, "structure": {"cell": {"a": 4.537}, "sites": [["Cs", "1a", 0, 0, 0], ["I", "1b", 0.5, 0.5, 0.5]], "relaxed_in": "r²SCAN+rVV10", "starting_structure": "a measured one from the Crystallography Open Database"}, "notes_on_the_results": {"notes": ["Optical vibrations at Γ in cm⁻¹: 65 (×3). Its kinetic energy is 51% I and 49% Cs. In a polar crystal these are the transverse frequencies.", "Each element's frequency in cm⁻¹, if one of its atoms moved in every primitive cell, all in step, with the other atoms held, as a root mean square over sites and directions: Cs 46 and I 47. The root mean square of all the frequencies at Γ, with the three acoustic ones as zero, is 46 cm⁻¹."]}, "run_times": {"this_calculation": ["Our DFT code, r²SCAN+rVV10 finite-difference Γ-point phonons with their ground state (2 atoms, 5×5×5 k-mesh): 11 s on 4 vCPUs (Intel Xeon)."]}}